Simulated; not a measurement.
{"formula": "CsRb2CrO4", "space_group": "I-42m", "property": "Bader charges", "method": {"name": "r²SCAN+U (U = 1 eV on Cr), with Bader's analysis of the density", "program": "our DFT code", "known_error": "In our tests on over 100 crystals, our DFT code's and VASP's mean charges of an element differed by 0.01 e in the median, and by about 0.3 e at most, in perchlorates, where our DFT code's match a calculation with all the electrons."}, "notes": ["A Bader charge is not an oxidation state: in a salt it's usually smaller, and in an alloy it also counts how the atoms share the space.", "Our own script averages the atoms' charges, and gives any maximum of the density on a bond between two like atoms of a non-metal or metalloid to those atoms.", "The remaining notes are on the crystal's structure and ground state.", "r²SCAN+U can choose the wrong magnetic order, or give one to a crystal that really has none."], "caution": "The crystal's structure or ground state is in some doubt; see the notes after the results.", "structure": {"cell": {"a": 6.694, "c": 7.659}, "sites": [["Cs", "2a", 0, 0, 0], ["Rb", "4d", 0, 0.5, 0.25], ["Cr", "2b", 0, 0, 0.5], ["O", "8i", 0.1515, 0.1515, 0.3792]], "relaxed_in": "r²SCAN+U (U = 1 eV on Cr)", "starting_structure": "a calculated one from the Alexandria database"}, "values": {"mean_charges_e": {"Cs": 0.86, "Rb": 0.85, "Cr": 2.06, "O": -1.16}, "mean_basin_volumes_Å3": {"Cs": 35.9, "Rb": 26.0, "Cr": 8.0, "O": 18.9}}, "ground_state": {"method": "r²SCAN+U", "program": "our DFT code", "energy_above_hull_meV_per_atom": 46, "magnetic_order": "ferromagnetic", "kind_of_order_is_decided_in_this_method": false}, "notes_on_the_results": {"notes": ["The remaining notes are on the crystal's structure and ground state.", "The magnetic order is undecided, since the lowest states are too close to rank with confidence.", "The gap depends on the order: in r²SCAN+U and on the same k-points, another state, with opposed spins and no net moment, has a gap that is 0.09 eV wider.", "In our tests on oxides of tetravalent or pentavalent Cr, so narrow a gap in r²SCAN with a U was typically a quarter of HSE06's. So it may be several times too narrow, though the only one that we could set against measurement was too wide."]}, "run_times": {"this_property": ["Our DFT code, r²SCAN+U single point with Bader charges (8 atoms, 6×6×6 k-mesh, spin-polarised): 56 s on 4 vCPUs (Intel Xeon)."]}}